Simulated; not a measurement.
{"formula": "Ba2Pd4Si3", "space_group": "Cmce", "property": "band gap", "method": {"name": "HSE06, without phonons or spin–orbit coupling", "program": "dft", "known_error": "In our tests HSE06 closed several narrow gaps, of up to 0.3 eV, and an optical one of 0.75 eV. A zero can also be false where the real crystal has a lower symmetry."}, "caution": "The crystal's structure or ground state is in some doubt; see the notes after the results.", "structure": {"cell": {"a": 5.552, "b": 16.995, "c": 7.687}, "sites": [["Ba", "8f", 0, 0.1057, 0.3962], ["Pd", "8e", 0.25, 0.4286, 0.25], ["Pd", "8f", 0, 0.2145, 0.0203], ["Si", "4a", 0, 0, 0], ["Si", "8e", 0.25, 0.2824, 0.25]], "relaxed_in": "r²SCAN", "starting_structure": "a guess, made by putting other elements into a known structure and scaling its cell"}, "values": {"band_gap_eV": 0.0}, "ground_state": {"method": "r²SCAN", "program": "dft", "energy_above_hull_meV_per_atom": 213, "band_gap_eV": 0.0, "magnetic_order": "none"}, "notes_on_the_results": {"notes": ["The remaining notes are on the crystal's structure and ground state.", "The crystal's relaxation moved far from the starting structure."]}, "run_times": {"this_property": ["HSE06 single point with band energies (18 atoms, 48 k-points, bands at 10 k-points): 51 s on 16 vCPUs (AMD EPYC)."]}}